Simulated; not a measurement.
{"formula": "MgInAlTe4", "space_group": "I-4", "property": "point defect", "of": {"defect": "Te vacancy"}, "method": {"name": "HSE06 supercell at one k-point, with the atoms held where r²SCAN+rVV10 left them after a search in PBEsol, and corrected for its size", "program": "VASP 6.6.1, with our DFT code for the band gap and the permittivities, and pydefect 0.10.1 for the correction", "known_error": "Seven anion vacancies' levels were 0.5 eV from measured ones on average."}, "notes": ["Charges from +2 to 0 were calculated, in a supercell of 56 atoms whose images lie 12.4 Å apart. There, at one mean-value k-point, away from Γ, VASP relaxed seven defect structures with PBEsol, and then, with r²SCAN+rVV10, the best at each charge that the defect held. A relaxation stops, often at its first step in the second functional, once it is predicted to gain under 4 meV more in the first or 8 meV in the second, and that gain is counted. One that runs out of steps may have up to 50 meV left. The size correction (after Kumagai and Oba) uses a static permittivity of 9.2 to 10.1 by axis.", "The remaining notes are on the crystal's structure and ground state.", "The gap in r²SCAN+rVV10 is typically 20 to 30% too narrow, by our tests.", "With spin–orbit coupling a gap in r²SCAN+rVV10 is usually too narrow, so it needn't be nearer the real one than the gap without."], "caution": "Some of these results are doubtful; see the notes after them.", "values": {"host_band_gap_eV": 2.18, "stable_charges": null, "transition_levels": [{"charges": "+2/0", "above_valence_band_eV": 0.7, "below_conduction_band_eV": 1.49}]}, "structure": {"cell": {"a": 6.198, "c": 12.212}, "sites": [["Mg", "2a", 0, 0, 0], ["In", "2c", 0, 0.5, 0.25], ["Al", "2b", 0, 0, 0.5], ["Te", "8g", 0.2144, 0.2608, 0.6303]], "relaxed_in": "r²SCAN+rVV10", "starting_structure": "a calculated one, made by putting other elements into a structure from the Materials Project or the Crystallography Open Database and relaxing it with the learned potential PET-OMat"}, "ground_state": {"method": "r²SCAN+rVV10", "program": "our DFT code", "energy_above_hull_meV_per_atom": 0, "magnetic_order": "none"}, "notes_on_the_results": {"notes": ["VASP then ran HSE06 on three of the defect's structures and on the perfect cell, with the atoms held. Those are the states that were stable in r²SCAN or might become so, and the hybrid hasn't tested any other charge. The valence-band top is the perfect cell's highest level, moved by r²SCAN's step from its k-point to the true top, and the gap of 2.2 eV is HSE06's by our DFT code. These values leave out spin–orbit coupling, which narrows the ground state's gap by 0.24 eV.", "The study in r²SCAN has these doubts. A separate search, for the crystal's doping limits, found this defect lower, with a formation energy at the valence-band top of 3.87 eV at a charge of −1 and 5.73 eV at −2. So which charges are stable isn't settled, nor is any level or energy that this undercuts. The hybrid ran only on its structures, so a level beside a charge of −1 and −2 isn't settled here either.", "As the Fermi level rises through the gap, the defect's charge seems to go from +2 to 0. (+2/0) lies 0.70 eV above the valence-band top and 1.49 eV below the conduction-band bottom. It takes more than one electron at once (negative U), and there the charge +1 lies 0.55 eV higher. No negative state was found to be stable in the gap.", "Counting from the valence-band top, the study from r²SCAN+rVV10's energies, in the same gap, has (+2/0) at 0.58 eV.", "At a charge of +2, its nearest Al (at first 2.63 Å away) moves about 0.7 Å outwards, its nearest Mg (at first 2.80 Å away) moves about 0.7 Å outwards, and its nearest In (at first 2.81 Å away) moves about 0.75 Å outwards. At a charge of 0, its nearest Al (at first 2.63 Å away) moves about 0.35 Å inwards, its nearest Mg (at first 2.80 Å away) moves about 0.65 Å outwards, and its nearest In (at first 2.81 Å away) moves about 0.65 Å inwards.", "No run was made at a negative charge, since the search stops where PBEsol shows no level of the defect's own for more electrons, so such a state isn't ruled out."]}, "run_times": {"this_property": ["Our DFT code, r²SCAN single point, 2 runs (7 atoms): 9 s (36 k-points) and 17 s (200 k-points) on 4 vCPUs (AMD EPYC).", "Our DFT code, r²SCAN single point with band energies, 2 runs (7 atoms, 36 k-points): 12 s (bands at 27 k-points) and 20 s (bands at 62 k-points) on 4 vCPUs (AMD EPYC).", "Our DFT code, HSE06 single point with band energies (7 atoms, 4×4×4 k-mesh, bands at 2 k-points): 43 s on 16 vCPUs (AMD EPYC).", "Our DFT code, r²SCAN single point with band energies (7 atoms, 75 k-points, bands at 4 k-points): 11 s on 4 vCPUs (Intel Xeon 6975P-C).", "Our DFT code, r²SCAN DFPT Γ-point phonons, permittivity and Born charges with their ground state (7 atoms, 75 k-points, 7×7×7 k-mesh for the density and further k-points of its own for the field's response): 2.9 min on 4 vCPUs (AMD EPYC).", "pydefect, finite-size charge corrections, 8 runs: 1 to 4 s each on 4 vCPUs (AMD EPYC), summing to 20 s.", "Its runs, timed or not, include those on the perfect crystal, and the semilocal search for the defect's structures."]}}